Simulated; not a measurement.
{"formula": "TiVAl2", "space_group": "P4/mmm", "property": "relaxed structure and formation energy", "method": {"name": "r²SCAN", "program": "dft", "known_error": "On magnetic metals in our tests, it missed measured formation enthalpies by 0.08 eV per atom and volumes by 2% on average. Its competing phases and elements may have used any of our builds. Put on one zero, their energies agreed within 0.13 meV per atom in nine of ten, but about one magnetic run in fifty ended in another state."}, "notes": ["A learned potential took the relaxation's first steps, and DFT finished it. No distortion of lower symmetry was looked for, except any that an order of spins or orbitals brings, so the crystal may be unstable against one.", "The hull is built from a list of measured and predicted phases of these elements, in the same method. Most of those were relaxed by a learned potential and then loosely by DFT, which in a few left the potential's cell as it was.", "In our tests the cohesive energies of 22 transition metals missed by 0.4 eV per atom on average, and a compound carries its elements' errors in proportion.", "The states at the Fermi level are averaged over about 0.1 eV.", "The formation energy is relative to ω-Ti (lower in r²SCAN than its usual form), bcc V and fcc Al.", "The relaxed crystal is itself among the listed phases, one from the Materials Project."], "caution": "Some of these results are doubtful; see the notes after them.", "values": {"formation_energy_eV_per_atom": -0.374, "energy_above_hull_meV_per_atom": 28, "cohesive_energy_eV_per_atom": 4.51, "band_gap_eV": 0.0, "states_at_fermi_level_per_eV_per_atom": 0.49, "unenhanced_sommerfeld_coefficient_mJ_per_K2_per_mol_of_atoms": 1.15, "density_g_per_cm3": 4.12, "volume_Å3_per_atom": 15.39, "magnetic_order": "antiferromagnetic", "kind_of_order_is_decided_in_this_method": true, "net_moment_μB_per_formula_unit": 0.0, "dimensions_of_bonding": 3, "is_polar": false, "nearest_neighbours_Å": {"V–Al": 2.76, "Ti–Ti": 2.78}, "neighbours": {"Ti": "4 Ti at 2.78 Å and 8 Al at 2.83 Å [cuboctahedron]", "V": "8 Al at 2.76 Å and 4 V at 2.78 Å [cuboctahedron]", "Al": "4 V at 2.76 Å, 4 Al at 2.78 Å and 4 Ti at 2.83 Å [cuboctahedron]"}, "shortest_distances_of_other_pairs_Å": {"Ti–V": 3.98}, "lowest_mixture_of_other_formulas": [{"formula": "TiAl2", "space_group": "I4_1/amd", "share_of_atoms": 0.5, "formation_energy_eV_per_atom": -0.471, "structure_is_from": "the Materials Project"}, {"formula": "V3Al", "space_group": "Fm-3m", "share_of_atoms": 0.333, "formation_energy_eV_per_atom": -0.278, "structure_is_from": "our own calculations"}, {"formula": "TiAl", "space_group": "P4/mmm", "share_of_atoms": 0.167, "formation_energy_eV_per_atom": -0.444, "structure_is_from": "the Materials Project"}], "energy_above_that_mixture_meV_per_atom": 28}, "structure": {"cell": {"a": 2.781, "c": 7.956}, "sites": [["Ti", "1a", 0, 0, 0], ["V", "1b", 0, 0, 0.5], ["Al", "2h", 0.5, 0.5, 0.2563]], "relaxed_in": "r²SCAN", "before_relaxation": {"source": "a calculated one from the Materials Project", "space_group": "P4/mmm", "cell": {"a": 2.756, "c": 8.037}, "sites": [["Ti", "1a", 0, 0, 0], ["V", "1b", 0, 0, 0.5], ["Al", "2h", 0.5, 0.5, 0.2601]]}}, "notes_on_the_results": {"notes": ["Another structure of this formula, one from Alexandria in space group I4/mmm, lies 5 meV per atom below the crystal, which counts as a tie, and has nearly the same volume.", "Only some starts reach its moments, and DFT often gives such a metal moments that the real one lacks, so this one's may not be real."]}, "run_times": {"relaxation_and_ground_state": ["r²SCAN single point, 24 runs: from 3 s (4 atoms, 486 k-points, light settings) to 35 s (8 atoms, 324 k-points, spin-polarised, light settings) on 4 vCPUs, summing to 3.7 min.", "r²SCAN single point (8 atoms, 810 k-points, spin-polarised): 5 s on 16 vCPUs (AMD EPYC).", "r²SCAN relaxation, 4 runs: from 8 s (4 atoms, 588 k-points, spin-polarised, 6 steps) to 40 s (4 atoms, 588 k-points, spin-polarised, 7 steps) on 4 vCPUs, summing to 75 s.", "r²SCAN relaxation (4 atoms, 3,468 k-points, 6 steps): 4 s on one H100 GPU.", "r²SCAN single point (8 atoms, 294 k-points, spin-polarised, light settings): 19 s on 4 vCPUs (AMD EPYC).", "r²SCAN single point with band energies (8 atoms, 810 k-points, bands at 186 k-points, spin-polarised): 47 s on 4 vCPUs (Intel Xeon Platinum 8259CL).", "Together these used 26 vCPU-minutes and 4 s of an H100."]}}